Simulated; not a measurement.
{"formula": "RhGeTe4", "space_group": "Cmc2_1", "property": "relaxed structure and formation energy", "method": {"name": "r²SCAN+rVV10", "program": "dft", "known_error": "On layered crystals in our tests, it missed measured formation enthalpies by 0.08 eV per atom and volumes by 1.9% on average. Its competing phases and elements may have used any of our builds. Put on one zero, their energies agreed within 0.13 meV per atom in nine of ten, but about one magnetic run in fifty ended in another state."}, "notes": ["A learned potential took the relaxation's first steps, and DFT finished it. No distortion of lower symmetry was looked for, except any that an order of spins or orbitals brings, so the crystal may be unstable against one.", "The values with spin–orbit coupling rest on a further run, with no atom moved. All the others leave it out.", "The hull is built from a list of measured and predicted phases of these elements, in the same method. Most of those were relaxed by a learned potential and then loosely by DFT, which in a few left the potential's cell as it was.", "In our tests the cohesive energies of 22 transition metals missed by 0.4 eV per atom on average, and a compound carries its elements' errors in proportion.", "The states at the Fermi level are averaged over about 0.1 eV.", "A label such as Te1 counts that element's sites, in the structure's order.", "The formation energy is relative to fcc Rh, diamond Ge and trigonal Te."], "caution": "Some of these results are doubtful; see the notes after them.", "structure": {"cell": {"a": 3.929, "b": 16.147, "c": 10.705}, "sites": [["Rh", "4a", 0, 0.1912, 0], ["Ge", "4a", 0, 0.259, 0.1981], ["Te", "4a", 0, 0.1351, 0.7597], ["Te", "4a", 0, 0.2038, 0.4335], ["Te", "4a", 0, 0.4119, 0.561], ["Te", "4a", 0, 0.441, 0.8124]], "relaxed_in": "r²SCAN+rVV10", "before_relaxation": {"source": "a calculated one from the Open Quantum Materials Database", "space_group": "Cmc2_1", "cell": {"a": 3.975, "b": 16.282, "c": 10.822}, "sites": [["Rh", "4a", 0, 0.1916, 0], ["Ge", "4a", 0, 0.2585, 0.1994], ["Te", "4a", 0, 0.1353, 0.7624], ["Te", "4a", 0, 0.2027, 0.4353], ["Te", "4a", 0, 0.4109, 0.559], ["Te", "4a", 0, 0.4428, 0.8112]]}}, "values": {"formation_energy_eV_per_atom": -0.223, "energy_above_hull_meV_per_atom": 52, "cohesive_energy_eV_per_atom": 3.54, "band_gap_eV": 0.0, "states_at_fermi_level_per_eV_per_atom": 0.3, "unenhanced_sommerfeld_coefficient_mJ_per_K2_per_mol_of_atoms": 0.71, "density_g_per_cm3": 6.71, "volume_Å3_per_atom": 28.3, "magnetic_order": "none", "formation_energy_with_spin_orbit_eV_per_atom": -0.22, "band_gap_with_spin_orbit_eV": 0.0, "states_at_fermi_level_with_spin_orbit_per_eV_per_atom": 0.3, "dimensions_of_bonding": 2, "is_polar": true, "nearest_neighbours_Å": {"Rh–Ge": 2.39, "Rh–Te": 2.66, "Ge–Te": 2.67, "Te–Te": 2.73}, "neighbours": {"Rh": "1 Ge at 2.39 Å and 5 Te (2 at 2.66, 2 at 2.69 and 1 at 2.73 Å)", "Ge": "1 Rh at 2.39 Å and 3 Te (1 at 2.67 and 2 at 2.69 Å) [GeTe₃, with angles of 89 and 94°]", "Te1": "2 Ge at 2.69 Å and 1 Rh at 2.73 Å", "Te2": "1 Ge at 2.67 Å and 2 Rh at 2.69 Å", "Te3": "2 Rh at 2.66 Å and 1 Te at 2.73 Å", "Te4": "1 Te at 2.73 Å"}, "shortest_distances_of_other_pairs_Å": {"Rh–Rh": 3.93, "Ge–Ge": 3.93}, "lowest_mixture_of_other_formulas": [{"formula": "Rh3Te8", "space_group": "R-3", "share_of_atoms": 0.611, "formation_energy_eV_per_atom": -0.411, "structure_is_from": "the Materials Project"}, {"formula": "GeTe", "space_group": "R-3m", "share_of_atoms": 0.333, "formation_energy_eV_per_atom": -0.069, "structure_is_from": "Alexandria"}, {"formula": "Te", "share_of_atoms": 0.056}], "energy_above_that_mixture_meV_per_atom": 52}, "notes_on_the_results": {"notes": ["Through its 5 Te, Rh shares edges with 2 Rh and 2 Ge. Through its 3 Te, Ge shares edges with 2 Rh, and corners with 2 Ge (Ge–Te–Ge 94°).", "The strongest bonds, judged by their lengths, form layers, and the shortest contact between those is Te–Te at 3.57 Å.", "Another structure of this formula, one from Alexandria in space group C2/m, lies 20 meV per atom below the crystal. That structure has a formation energy of −0.242 eV per atom and 25.5 Å³ per atom, and is listed with 6 atoms in its primitive cell. On its own mesh of k-points, that structure's gap is zero in r²SCAN+rVV10.", "No lower state came from starting with parallel or opposed spins."]}, "run_times": {"relaxation_and_ground_state": ["The learned potential PET-MAD, first guess at the structure, which DFT may not use (12 atoms): 12 s on 4 vCPUs (AMD EPYC).", "r²SCAN+rVV10 single point, 3 runs (12 atoms): from 25 s (120 k-points, light settings) to 51 s (48 k-points, spin-polarised) on 4 vCPUs (Intel Xeon), summing to 1.9 min.", "r²SCAN+rVV10 single point, 8 runs (spin-polarised, light settings): from 8 s (12 atoms, 120 k-points) to 1.7 min (24 atoms, 72 k-points) on 16 vCPUs, summing to 4.5 min.", "r²SCAN+rVV10 relaxation, 2 runs (12 atoms): 17 s (270 k-points, 6 steps) and 25 s (120 k-points, 8 steps) on 16 vCPUs.", "r²SCAN+rVV10 single point with band energies (12 atoms, 144 k-points, bands at 133 k-points): 45 s on 16 vCPUs (Intel Xeon).", "r²SCAN+rVV10 single point with density of states (12 atoms, 81 k-points, 648-point k-mesh for the density of states): 30 s on 16 vCPUs (Intel Xeon).", "r²SCAN+rVV10+SOC single point with density of states (12 atoms, 81 k-points, 648-point k-mesh for the density of states): 92 s on 16 vCPUs (Intel Xeon).", "Together these used 2.3 vCPU-hours."]}}